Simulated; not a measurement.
{"formula": "Ca3ScRh8", "space_group": "R3m", "property": "optical response and colour of a metal", "method": {"name": "r²SCAN", "program": "dft", "known_error": "In our tests on 21 metals, its reflectance near 633 nm missed the measured one by 4 percentage points in the median, but by 19 to 28 in copper, TiN and AuAl₂, and in an earlier test by 38 in VN."}, "notes": ["The spectrum is that of independent particles, without local fields or spin–orbit coupling. The free electrons' damping isn't calculated, but taken as 0.1 eV. The transitions between bands are smeared by 0.1 eV, and their lifetimes, which would smooth peaks and dips, are left out.", "A reflectance is a flat surface's at normal incidence, and the colour is that of its mirror reflection in daylight. They and ε are means over polarisations. The film is free-standing and has that mean ε, and the sunlight is AM1.5G. The sphere is far smaller than the wavelength, and a value for a range is a mean over photon energy.", "The lowest plasmon is taken as the first energy at which ε₁ rises through zero with an ε₂ under 2, or under 5 if that zero is sharp. The strongest peak of energy loss can lie far higher. Over 8 eV ε₁ often grazes zero, so the plasmon can be many eV wide, and another zero could have counted. Its energy hasn't been tested against measurement."], "structure": {"cell": {"a": 5.27, "c": 25.756}, "sites": [["Ca", "3a", 0, 0, 0], ["Ca", "3a", 0, 0, 0.1248], ["Ca", "3a", 0, 0, 0.4993], ["Sc", "3a", 0, 0, 0.6251], ["Rh", "3a", 0, 0, 0.3119], ["Rh", "3a", 0, 0, 0.8119], ["Rh", "9b", 0.1656, 0.8344, 0.8972], ["Rh", "9b", 0.168, 0.832, 0.3934]], "relaxed_in": "r²SCAN", "starting_structure": "a calculated one from the Alexandria database"}, "values": {"unscreened_plasma_energy_of_free_electrons_eV": 4.43, "least_unscreened_plasma_energy_over_polarisations_eV": 4.25, "polarisation_of_plasmon_and_onset": "none, as they are those of the mean ε", "lowest_plasmon_eV": 9.92, "interband_onset_eV": null, "reflectance_percent": {"450 nm": 64, "550 nm": 67, "633 nm": 73, "650 nm": 74}, "permittivity_at_633_nm": {"ε1": -18, "ε2": 22}, "interband_ε2": {"0.5 eV": 59, "0.75 eV": 47, "1 eV": 51, "1.25 eV": 61, "1.5 eV": 53, "2 eV": 20, "3 eV": 12, "5 eV": 5.7}, "plasmonic_quality_−ε1/ε2_at_633_nm": 0.83, "colour_CIELAB": {"L*": 86, "a*": 3, "b*": 4, "C*": 5}, "sunlight_absorbed_by_an_opaque_piece_percent": 30, "daylight_through_a_10_nm_film_percent": 21, "width_of_hyperbolic_range_eV": 0.0, "absorption_of_a_small_sphere_in_water_um2_per_um3": {"400 to 700 nm": 15, "700 to 1350 nm": 2.6}, "mean_interband_ε2_from_800_to_2500_nm": 53}, "ground_state": {"method": "r²SCAN", "program": "dft", "energy_above_hull_meV_per_atom": 22, "magnetic_order": "none"}, "notes_on_the_results": {"notes": ["The free electrons' plasma energy is 4.43 eV (4.5 across c and 4.3 along c). The mean ε₁ first rises through zero at 0.87 eV, but with an ε₂ of 48 that is too damped to count as a plasmon. The lowest zero that is sharp, or has little loss, is the plasmon at 9.92 eV.", "Up to 8 eV, the mean ε₂ of the transitions between bands has a local peak of 65 at 1.3 eV. It is already over 1 at 0.3 eV, the lowest energy that is looked at, so no onset is given. A clear window, in which it stays under 1 just above the plasmon, is looked for only where the plasmon lies under 5 eV.", "The absorption of a small sphere of it in water has no strong, clear peak between 0.5 and 5 eV, but rises to 93 μm² per μm³ by 5 eV. The sphere's plasmon needs ε₁ near −3.5 and a small ε₂."]}, "run_times": {"this_property": ["r²SCAN single point with independent-particle optics (12 atoms, 256 k-points, 213 bands, k·p interpolation between the k-points): 3.0 min on 4 vCPUs (AMD EPYC)."]}}